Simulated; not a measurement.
{"series": "A free film of monoclinic (P2₁/c) ZrO2 with (001) faces, 6 layers of cations thick, bare", "what_changes": "the strain", "about": "These values are gathered from the members' own records, and the series may have further members that aren't given here. A pair of members is compared in the methods that have both. The methods disagree on it if two put it in opposite orders, each by more than any stated margin, and it's otherwise too close to tell if one is within that margin. Signs are counted likewise. A percentage is null where the mean size is within the margin. Agreement between methods doesn't show that they're right.", "quantities": [{"quantity": "the mean surface energy of its two faces, in J/m²", "methods_and_checks": ["Single points, in VASP unless another code is named, on r²SCAN+rVV10 structures that the learned potential PET-MAD searched, at 0 K with static nuclei. One-shot HSE06 is HSE06's energy and levels on r²SCAN+rVV10's orbitals, without self-consistency. r²SCAN+rVV10's bare surface energies, as means over Wulff shapes, against 17 measured on oxides, nearly all by calorimetry on powders: 28% off on average (our mark is 25%), and 7 are too large in size; the changes between them are 79% off (mark 50%), and 37 of 49 go the right way. This missed our marks. The measurements disagree too: monoclinic ZrO2 has 3.45 J/m² by its heat of solution (Radha et al., 2009), and 1.93 by that of adsorbing water (Drazin and Castro, 2015). r²SCAN+rVV10's shifts of the outer atoms, against 18 from diffraction on TiO2, Al2O3, MgO and ZnO: 64% off on average (our mark is 40%), and 12 are too large in size; 16 of 18 have the right sign. This missed our marks. A search with twice the effort, from another seed, found a lower form, by over 0.02 J/m², in 0 of 40 bare films that keep their phase. The largest gain was 0.00 J/m², or 0% of their mean surface energy. The records give the forms so found, but a film with no such start may have missed as much."], "members": [{"member": "at -3% biaxial strain", "r²SCAN+rVV10": 1.666, "r²SCAN": 1.426, "PBEsol": 1.404, "LDA": 1.704, "one-shot HSE06": 1.335, "HSE06": 1.335}, {"member": "at -1.5% biaxial strain", "r²SCAN+rVV10": 1.755, "r²SCAN": 1.51, "PBEsol": 1.491, "LDA": 1.796, "one-shot HSE06": 1.416, "HSE06": 1.417}, {"member": "at its crystal's own lattice", "r²SCAN+rVV10": 1.825, "r²SCAN": 1.58, "PBEsol": 1.547, "LDA": 1.839, "one-shot HSE06": 1.476, "HSE06": 1.476}, {"member": "at +1.5% biaxial strain", "r²SCAN+rVV10": 1.861, "r²SCAN": 1.618, "PBEsol": 1.57, "LDA": 1.848, "one-shot HSE06": 1.503, "HSE06": 1.503}, {"member": "at +3% biaxial strain", "r²SCAN+rVV10": 1.848, "r²SCAN": 1.593, "PBEsol": 1.53, "LDA": 1.805, "one-shot HSE06": 1.43, "HSE06": 1.432}, {"member": "with its lattice free", "note": "It has left its phase, as it was cut."}], "agreement": {"margin": 0.02, "all methods": {"on_each_member's_sign": {"agree": 5, "disagree": 0}, "on_each_pair's_order": {"agree": 6, "disagree": 1, "too_close_to_tell": 3}}, "r²SCAN against r²SCAN+rVV10": {"on_each_member's_sign": {"agree": 5, "disagree": 0}, "on_each_pair's_order": {"agree": 8, "disagree": 0, "too_close_to_tell": 2}, "mean_difference": -0.246, "mean_absolute_difference_as_percent_of_the_mean_size": 13.7, "mean_absolute_difference_in_changes_between_members_as_percent_of_their_mean_size": 6.6}, "PBEsol against r²SCAN+rVV10": {"on_each_member's_sign": {"agree": 5, "disagree": 0}, "on_each_pair's_order": {"agree": 8, "disagree": 0, "too_close_to_tell": 2}, "mean_difference": -0.283, "mean_absolute_difference_as_percent_of_the_mean_size": 15.8, "mean_absolute_difference_in_changes_between_members_as_percent_of_their_mean_size": 28.8}, "LDA against r²SCAN+rVV10": {"on_each_member's_sign": {"agree": 5, "disagree": 0}, "on_each_pair's_order": {"agree": 6, "disagree": 1, "too_close_to_tell": 3}, "mean_difference": 0.0074, "mean_absolute_difference_as_percent_of_the_mean_size": 1.7, "mean_absolute_difference_in_changes_between_members_as_percent_of_their_mean_size": 45.3}, "one-shot HSE06 against r²SCAN+rVV10": {"on_each_member's_sign": {"agree": 5, "disagree": 0}, "on_each_pair's_order": {"agree": 7, "disagree": 1, "too_close_to_tell": 2}, "mean_difference": -0.359, "mean_absolute_difference_as_percent_of_the_mean_size": 20.0, "mean_absolute_difference_in_changes_between_members_as_percent_of_their_mean_size": 40.0}, "HSE06 against r²SCAN+rVV10": {"on_each_member's_sign": {"agree": 5, "disagree": 0}, "on_each_pair's_order": {"agree": 7, "disagree": 1, "too_close_to_tell": 2}, "mean_difference": -0.358, "mean_absolute_difference_as_percent_of_the_mean_size": 20.0, "mean_absolute_difference_in_changes_between_members_as_percent_of_their_mean_size": 39.3}}}, {"quantity": "the film's energy over the compound's usual crystal, in meV per cation", "methods_and_checks": ["Single points, in VASP unless another code is named, on r²SCAN+rVV10 structures that the learned potential PET-MAD searched, at 0 K with static nuclei. One-shot HSE06 is HSE06's energy and levels on r²SCAN+rVV10's orbitals, without self-consistency. r²SCAN+rVV10's bare surface energies, as means over Wulff shapes, against 17 measured on oxides, nearly all by calorimetry on powders: 28% off on average (our mark is 25%), and 7 are too large in size; the changes between them are 79% off (mark 50%), and 37 of 49 go the right way. This missed our marks. The measurements disagree too: monoclinic ZrO2 has 3.45 J/m² by its heat of solution (Radha et al., 2009), and 1.93 by that of adsorbing water (Drazin and Castro, 2015). r²SCAN+rVV10's shifts of the outer atoms, against 18 from diffraction on TiO2, Al2O3, MgO and ZnO: 64% off on average (our mark is 40%), and 12 are too large in size; 16 of 18 have the right sign. This missed our marks. A search with twice the effort, from another seed, found a lower form, by over 0.02 J/m², in 0 of 40 bare films that keep their phase. The largest gain was 0.00 J/m², or 0% of their mean surface energy. The records give the forms so found, but a film with no such start may have missed as much."], "members": [{"member": "at -3% biaxial strain", "r²SCAN+rVV10": 519.8, "r²SCAN": 463.7, "PBEsol": 437.9, "LDA": 487.9, "one-shot HSE06": 421.5, "HSE06": 422.3}, {"member": "at -1.5% biaxial strain", "r²SCAN+rVV10": 496.4, "r²SCAN": 433.8, "PBEsol": 417.8, "LDA": 484.3, "one-shot HSE06": 398.2, "HSE06": 398.8}, {"member": "at its crystal's own lattice", "r²SCAN+rVV10": 509.8, "r²SCAN": 441.2, "PBEsol": 432.0, "LDA": 513.7, "one-shot HSE06": 412.2, "HSE06": 412.2}, {"member": "at +1.5% biaxial strain", "r²SCAN+rVV10": 555.3, "r²SCAN": 481.0, "PBEsol": 476.5, "LDA": 573.7, "one-shot HSE06": 458.1, "HSE06": 457.7}, {"member": "at +3% biaxial strain", "r²SCAN+rVV10": 625.1, "r²SCAN": 540.1, "PBEsol": 537.8, "LDA": 654.7, "one-shot HSE06": 511.6, "HSE06": 511.2}, {"member": "with its lattice free", "note": "It has left its phase, as it was cut.", "r²SCAN+rVV10": 373.7, "r²SCAN": 311.4, "PBEsol": 291.6, "LDA": 360.5, "one-shot HSE06": 272.9, "HSE06": 273.3}], "agreement": {"margin": 3.0, "all methods": {"on_each_member's_sign": {"agree": 6, "disagree": 0}, "on_each_pair's_order": {"agree": 14, "disagree": 1}}, "r²SCAN against r²SCAN+rVV10": {"on_each_member's_sign": {"agree": 6, "disagree": 0}, "on_each_pair's_order": {"agree": 15, "disagree": 0}, "mean_difference": -68.1, "mean_absolute_difference_as_percent_of_the_mean_size": 13.3, "mean_absolute_difference_in_changes_between_members_as_percent_of_their_mean_size": 12.9}, "PBEsol against r²SCAN+rVV10": {"on_each_member's_sign": {"agree": 6, "disagree": 0}, "on_each_pair's_order": {"agree": 15, "disagree": 0}, "mean_difference": -81.1, "mean_absolute_difference_as_percent_of_the_mean_size": 15.8, "mean_absolute_difference_in_changes_between_members_as_percent_of_their_mean_size": 4.2}, "LDA against r²SCAN+rVV10": {"on_each_member's_sign": {"agree": 6, "disagree": 0}, "on_each_pair's_order": {"agree": 14, "disagree": 1}, "mean_difference": -0.883, "mean_absolute_difference_as_percent_of_the_mean_size": 3.5, "mean_absolute_difference_in_changes_between_members_as_percent_of_their_mean_size": 29.0}, "one-shot HSE06 against r²SCAN+rVV10": {"on_each_member's_sign": {"agree": 6, "disagree": 0}, "on_each_pair's_order": {"agree": 15, "disagree": 0}, "mean_difference": -101.0, "mean_absolute_difference_as_percent_of_the_mean_size": 19.7, "mean_absolute_difference_in_changes_between_members_as_percent_of_their_mean_size": 6.3}, "HSE06 against r²SCAN+rVV10": {"on_each_member's_sign": {"agree": 6, "disagree": 0}, "on_each_pair's_order": {"agree": 15, "disagree": 0}, "mean_difference": -101.0, "mean_absolute_difference_as_percent_of_the_mean_size": 19.6, "mean_absolute_difference_in_changes_between_members_as_percent_of_their_mean_size": 6.3}}}, {"quantity": "the film's gap, in eV", "methods_and_checks": ["Single points, in VASP unless another code is named, on r²SCAN+rVV10 structures that the learned potential PET-MAD searched, at 0 K with static nuclei. One-shot HSE06 is HSE06's energy and levels on r²SCAN+rVV10's orbitals, without self-consistency. The crystals' ionisation energies in HSE06, one-shot or self-consistent, against 9 from photoemission on oxides and GaN: 7% off on average (our mark is 10%), and 3 are too large in size; the changes between them are 71% off (mark 50%), and 24 of 27 go the right way. This missed our marks. A search with twice the effort, from another seed, found a lower form, by over 0.02 J/m², in 0 of 40 bare films that keep their phase. The largest gain was 0.00 J/m², or 0% of their mean surface energy. The records give the forms so found, but a film with no such start may have missed as much. One-shot gaps are wider than self-consistent ones by 10% in TiO2, 32% in CeO2, and within 5% of them in our other compounds that had both."], "members": [{"member": "at -3% biaxial strain", "r²SCAN+rVV10": 4.12, "one-shot HSE06": 5.32, "HSE06": 5.21}, {"member": "at -1.5% biaxial strain", "r²SCAN+rVV10": 4.02, "one-shot HSE06": 5.22, "HSE06": 5.1}, {"member": "at its crystal's own lattice", "r²SCAN+rVV10": 3.96, "one-shot HSE06": 5.15, "HSE06": 5.03}, {"member": "at +1.5% biaxial strain", "r²SCAN+rVV10": 3.92, "one-shot HSE06": 5.13, "HSE06": 5.01}, {"member": "at +3% biaxial strain", "r²SCAN+rVV10": 3.99, "one-shot HSE06": 5.21, "HSE06": 5.08}, {"member": "with its lattice free", "note": "It has left its phase, as it was cut.", "r²SCAN+rVV10": 4.61, "one-shot HSE06": 5.87, "HSE06": 5.75}], "agreement": {"margin": 0.05, "all methods": {"on_each_member's_sign": {"agree": 6, "disagree": 0}, "on_each_pair's_order": {"agree": 12, "disagree": 0, "too_close_to_tell": 3}}, "one-shot HSE06 against r²SCAN+rVV10": {"on_each_member's_sign": {"agree": 6, "disagree": 0}, "on_each_pair's_order": {"agree": 12, "disagree": 0, "too_close_to_tell": 3}, "mean_difference": 1.21, "mean_absolute_difference_as_percent_of_the_mean_size": 29.6, "mean_absolute_difference_in_changes_between_members_as_percent_of_their_mean_size": 10.6}, "HSE06 against r²SCAN+rVV10": {"on_each_member's_sign": {"agree": 6, "disagree": 0}, "on_each_pair's_order": {"agree": 12, "disagree": 0, "too_close_to_tell": 3}, "mean_difference": 1.09, "mean_absolute_difference_as_percent_of_the_mean_size": 26.6, "mean_absolute_difference_in_changes_between_members_as_percent_of_their_mean_size": 9.6}}}, {"quantity": "the crystal's ionisation energy through the film's faces, as their mean, in eV", "methods_and_checks": ["Single points, in VASP unless another code is named, on r²SCAN+rVV10 structures that the learned potential PET-MAD searched, at 0 K with static nuclei. One-shot HSE06 is HSE06's energy and levels on r²SCAN+rVV10's orbitals, without self-consistency. The crystals' ionisation energies in HSE06, one-shot or self-consistent, against 9 from photoemission on oxides and GaN: 7% off on average (our mark is 10%), and 3 are too large in size; the changes between them are 71% off (mark 50%), and 24 of 27 go the right way. This missed our marks. A search with twice the effort, from another seed, found a lower form, by over 0.02 J/m², in 0 of 40 bare films that keep their phase. The largest gain was 0.00 J/m², or 0% of their mean surface energy. The records give the forms so found, but a film with no such start may have missed as much. One-shot gaps are wider than self-consistent ones by 10% in TiO2, 32% in CeO2, and within 5% of them in our other compounds that had both."], "members": [{"member": "at -3% biaxial strain", "r²SCAN+rVV10": 7.95, "one-shot HSE06": 8.68, "HSE06": 8.69}, {"member": "at -1.5% biaxial strain", "r²SCAN+rVV10": 7.77, "one-shot HSE06": 8.51, "HSE06": 8.49}, {"member": "at its crystal's own lattice", "r²SCAN+rVV10": 7.62, "one-shot HSE06": 8.35, "HSE06": 8.33}, {"member": "at +1.5% biaxial strain", "r²SCAN+rVV10": 7.51, "one-shot HSE06": 8.24, "HSE06": 8.2}, {"member": "at +3% biaxial strain", "r²SCAN+rVV10": 7.39, "one-shot HSE06": 8.12, "HSE06": 8.09}, {"member": "with its lattice free", "note": "It has left its phase, as it was cut."}], "agreement": {"margin": 0.05, "all methods": {"on_each_member's_sign": {"agree": 5, "disagree": 0}, "on_each_pair's_order": {"agree": 10, "disagree": 0}}, "one-shot HSE06 against r²SCAN+rVV10": {"on_each_member's_sign": {"agree": 5, "disagree": 0}, "on_each_pair's_order": {"agree": 10, "disagree": 0}, "mean_difference": 0.732, "mean_absolute_difference_as_percent_of_the_mean_size": 9.6, "mean_absolute_difference_in_changes_between_members_as_percent_of_their_mean_size": 1.4}, "HSE06 against r²SCAN+rVV10": {"on_each_member's_sign": {"agree": 5, "disagree": 0}, "on_each_pair's_order": {"agree": 10, "disagree": 0}, "mean_difference": 0.712, "mean_absolute_difference_as_percent_of_the_mean_size": 9.3, "mean_absolute_difference_in_changes_between_members_as_percent_of_their_mean_size": 8.7}}}, {"quantity": "the mean surface stress, in N/m", "methods_and_checks": ["Single points, in VASP unless another code is named, on r²SCAN+rVV10 structures that the learned potential PET-MAD searched, at 0 K with static nuclei. One-shot HSE06 is HSE06's energy and levels on r²SCAN+rVV10's orbitals, without self-consistency. It hasn't been checked against measurements. A search with twice the effort, from another seed, found a lower form, by over 0.02 J/m², in 0 of 40 bare films that keep their phase. The largest gain was 0.00 J/m², or 0% of their mean surface energy. The records give the forms so found, but a film with no such start may have missed as much."], "members": [{"member": "at -3% biaxial strain", "r²SCAN+rVV10": 4.43}, {"member": "at -1.5% biaxial strain", "r²SCAN+rVV10": 4.59}, {"member": "at its crystal's own lattice", "r²SCAN+rVV10": 3.6}, {"member": "at +1.5% biaxial strain", "r²SCAN+rVV10": 2.35}, {"member": "at +3% biaxial strain", "r²SCAN+rVV10": -0.48}]}]}